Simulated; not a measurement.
{"formula": "RbTlTe", "space_group": "Pnma", "property": "orbital make-up of the electronic states", "method": {"name": "r²SCAN+rVV10, with Löwdin's projections of the states", "program": "our DFT code", "known_error": "In our tests on 61 crystals, our DFT code and VASP agreed within 0.05 eV on a centre and 1 point on a share nine times in ten, but another choice of orbitals often changes a share by 10 to 60% of itself, and typically moves a centre by 0.1 eV, or by 0.3 for an early metal's d and 0.7 for a metal's p."}, "notes": ["Our DFT code projects the states on free atoms' orbitals, made orthogonal by Löwdin's method, and our own script averages over energy, so counts and shares are approximate.", "A shell's centre is the mean energy of the middle 80% of its filled states, over all its element's atoms, and its marks are the means around their 10% and 90% points. Its count includes its share of the bonds, so a formally empty shell has one too.", "Energies are from the valence-band top, and states are counted down to −17 eV. A shell may have gaps between its marks, so its centre is a mean and needn't be a level. Weight in a distant band can pull a mark far out, and the centre too.", "The shares of the highest filled and the lowest empty state are means over any states that are degenerate with them. Those within 0.3 eV can differ, since a flatter band nearby can outweigh that state.", "The rest of the states lies in shells that aren't named, such as most elements' outer s, or in no orbital, as between the atoms. Most metals' empty p shells aren't projected on, so their neighbours' counts and shares take in part of that weight.", "These states are calculated without spin–orbit coupling, which would split Rb 4p, Te 5p and Tl 6p.", "The remaining notes are on the crystal's structure and ground state.", "The gap in r²SCAN+rVV10 is typically 20 to 30% too narrow, by our tests.", "With spin–orbit coupling a gap in r²SCAN+rVV10 is usually too narrow, so it needn't be nearer the real one than the gap without."], "values": {"filled_shells": {"Rb 4p": {"electrons_per_atom": 6.0, "centre_eV": -12.06, "lower_mark_eV": -12.2, "upper_mark_eV": -11.8}, "Tl 6s": {"electrons_per_atom": 1.9, "centre_eV": -5.43, "lower_mark_eV": -6.7, "upper_mark_eV": -1.0}, "Tl 6p": {"electrons_per_atom": 1.3, "centre_eV": null, "lower_mark_eV": null, "upper_mark_eV": -1.1}, "Te 5s": {"electrons_per_atom": 1.8, "centre_eV": -10.45, "lower_mark_eV": -11.7, "upper_mark_eV": -8.7}, "Te 5p": {"electrons_per_atom": 4.7, "centre_eV": -1.82, "lower_mark_eV": -4.0, "upper_mark_eV": -0.7}}, "shares_within_0.3_eV_of_the_valence_band_top_percent": {"Te 5p": 72, "Tl 6s": 20, "Tl 6p": 4, "Te 5s": 1, "the rest": 4}, "shares_within_0.3_eV_of_the_conduction_band_bottom_percent": {"Tl 6p": 59, "Te 5s": 9, "Te 5p": 6, "Tl 6s": 3, "the rest": 23}, "shares_of_the_highest_filled_state_percent": {"Te 5p": 74, "Tl 6s": 20, "Tl 6p": 2, "Te 5s": 1, "the rest": 3}, "shares_of_the_lowest_empty_state_percent": {"Tl 6p": 59, "Te 5s": 13, "Te 5p": 3, "Tl 6s": 1, "the rest": 24}}, "structure": {"cell": {"a": 8.229, "b": 5.083, "c": 11.227}, "sites": [["Rb", "4c", 0.0259, 0.25, 0.1886], ["Tl", "4c", 0.1654, 0.25, 0.5758], ["Te", "4c", 0.2789, 0.25, 0.9001]], "relaxed_in": "r²SCAN+rVV10", "starting_structure": "a calculated one from the Alexandria database"}, "ground_state": {"method": "r²SCAN+rVV10", "program": "our DFT code", "energy_above_hull_meV_per_atom": 0, "magnetic_order": "none"}, "notes_on_the_results": {"notes": ["Part of Tl 6p lies far down, among the s bands, which pull its lower mark down to −10.8 eV, and can pull its centre too, which comes out at −3.12 eV, so neither is given as a value.", "The highest energy at which Rb 4p holds most of the states is −11.92 eV, with no empty range between that and the next filled states."]}, "run_times": {"this_property": ["Our DFT code, r²SCAN+rVV10 single point with density of states (12 atoms, 45 k-points, 385-point k-mesh for the density of states): 27 s on 16 vCPUs (Intel Xeon)."]}}